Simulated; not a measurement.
{"formula": "RuSb2", "space_group": "Pnnm", "property": "relaxed structure and ground state", "method": {"name": "r²SCAN", "program": "ABINIT 10.8.3", "in_general": "The crystal is relaxed with density functional theory in ABINIT, a plane-wave PAW code, using r²SCAN, a meta-GGA functional, with spin. DFT starts from a learned potential's guess (PET-MAD or PET-OMat) where that lies near the starting structure, and from the starting structure too where the guess goes far. A few collinear magnetic orders are tried wherever a moment survives, and the relaxation keeps the starting symmetry unless such an order lowers it. All this is at 0 K, for perfectly ordered crystals, without zero-point energy, spin–orbit coupling, a Hubbard U or long-range dispersion forces. ABINIT's PAW files are the JTH set, which was made with PBE."}, "values": {"volume_Å3_per_atom": 21.55, "density_g_per_cm3": 8.85, "formation_energy_eV_per_atom": -0.287, "band_gap_eV": 0.13, "least_direct_gap_eV": 0.57, "magnetic_order": "none"}, "structure": {"cell": {"a": 5.982, "b": 6.719, "c": 3.217}, "sites": [["Ru", "2a", 0, 0, 0], ["Sb", "4g", 0.1826, 0.3588, 0]], "relaxed_in": "r²SCAN", "starting_structure": "a measured one from the Crystallography Open Database", "before_relaxation": {"space_group": "Pnnm", "cell": {"a": 5.951, "b": 6.674, "c": 3.179}, "sites": [["Ru", "2a", 0, 0, 0], ["Sb", "4g", 0.1812, 0.359, 0]]}}, "measured": ["Measured at an unlisted temperature: a = 5.951 Å, b = 6.674 Å and c = 3.179 Å (Acta Chemica Scandinavica A 31, 253, 1977; COD 9009915). The relaxed volume is 2.4% larger. In the measured cell, the relaxed fractional coordinates put every atom within 0.01 Å of its measured place."], "notes_on_the_results": {"notes": ["Relaxed RuSb₂: space group Pnnm, 6 atoms in the primitive cell, 21.55 Å³ per atom, 8.85 g/cm³", "Neighbours: Ru has 6 Sb (2 at 2.65 and 4 at 2.66 Å) and 2 Ru at 3.22 Å. Sb has 3 Ru (1 at 2.65 and 2 at 2.66 Å) and 3 Sb (1 at 2.89 and 2 at 3.22 Å).", "Formation energy: −0.287 eV per atom, from hcp Ru (space group P6_3/mmc) and rhombohedral Sb (space group R-3m).", "Magnetism: no moments survive from a start with parallel spins.", "Band gap (r²SCAN): 0.13 eV, indirect, from the zone-boundary point k = (0.5, 0.5, 0.5) to a point near k = (0, 0, 0.28). The least direct gap is 0.57 eV, at a point near k = (0, 0.3, 0.27). Here k is in the reciprocal axes of the conventional cell."]}, "run_times": {"this_calculation": ["ABINIT, r²SCAN single point, 3 runs (6 atoms): from 2.1 min (192 k-points) to 25 min (40 k-points, spin-polarised, light settings) on 16 vCPUs, summing to 29 min.", "The learned potential PET-OMat, finite-difference Hessian to precondition DFT's relaxation (6 atoms): 8 s on 4 vCPUs (AMD EPYC).", "ABINIT, r²SCAN relaxation (6 atoms, 72 k-points, 3 steps): 3.0 min on 16 vCPUs (Intel Xeon).", "ABINIT, r²SCAN single point with band energies (6 atoms, 160 k-points, bands at 193 k-points): 3.1 min on 16 vCPUs (AMD EPYC).", "Together these used 9.4 vCPU-hours."]}}